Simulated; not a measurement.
{"formula": "CaPdGe", "space_group": "P-62m", "property": "plasma frequency and Fermi velocity", "method": {"name": "r²SCAN", "program": "The DFT code and BoltzTraP2 26.3.1", "known_error": "In our tests on 28 metals, its plasma frequencies missed the measured ones by 13% in the median and were mostly too high, most of all in the magnets Fe and FeSn, at 1.7 and 2.6 times the measured."}, "notes": ["BoltzTraP2 interpolated the bands from 1610 irreducible k-points. The sums over the Fermi surface are at 300 K, without spin–orbit coupling. The plasma frequency is Drude's, unscreened. All electrons are taken to have one mean free path λ, which isn't calculated. Correlations that make electrons heavier are left out."], "structure": {"cell": {"a": 7.081, "c": 4.06}, "sites": [["Ca", "3f", 0.4112, 0, 0], ["Pd", "1a", 0, 0, 0], ["Pd", "2d", "1/3", "2/3", 0.5], ["Ge", "3g", 0.7536, 0, 0.5]], "relaxed_in": "r²SCAN", "starting_structure": "a guess, made by putting other elements into a known structure and scaling its cell"}, "values": {"plasma_frequency_eV": 4.08, "rms_fermi_velocity_1e5_m_per_s": 5.58, "resistivity_times_mean_free_path_1e-16_ohm_m2": 18.3, "lowest_plasma_frequency_eV": 3.61, "highest_plasma_frequency_eV": 4.3, "resistivity_times_mean_free_path_along_best_axis_1e-16_ohm_m2": 17.5, "resistivity_times_mean_free_path_along_worst_axis_1e-16_ohm_m2": 20.3}, "ground_state": {"method": "r²SCAN", "program": "dft", "energy_above_hull_meV_per_atom": 121, "magnetic_order": "none"}, "notes_on_the_results": {"notes": ["The plasma frequency is 4.30 eV in the ab plane and 3.61 along c, with a root mean square of 4.08. On their own k-mesh, these sums have 0.40 states per eV and atom at the Fermi level.", "The resistivity times λ is 17.5 × 10⁻¹⁶ Ω m² in the ab plane and 20.3 along c, with a harmonic mean of 18.3.", "The remaining notes are on the crystal's structure and ground state.", "The crystal lies 121 meV per atom above another structure of this formula, one from OQMD in space group Imm2."]}, "run_times": {"this_property": ["r²SCAN single point with band energies (9 atoms, 360 k-points, bands at 56 k-points): 48 s on 4 vCPUs (Intel Xeon).", "r²SCAN single point with band energies, 9 runs (9 atoms, 360 k-points): from 16 s (bands at 320 k-points) to 39 s (bands at 805 k-points) on 16 vCPUs, summing to 4.0 min.", "BoltzTraP2, band interpolation and Boltzmann transport, 5 runs (9 atoms, 5 bands): from 7 s (56 irreducible k-points) to 27 s (1,610 irreducible k-points) on 4 vCPUs (AMD EPYC), summing to 61 s.", "Together these used 71 vCPU-minutes."]}}